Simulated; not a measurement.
{"formula": "SnO2", "space_group": "P4_2/mnm", "property": "an insulator's gap by GW with its levels iterated, and r²SCAN's screening held", "method": {"name": "evGW₀, starting from the crystal as relaxed in r²SCAN", "program": "VASP 6.6.1; our DFT code", "as_run": ["evGW₀, by VASP on top of our DFT code's G₀W₀, on the structure that r²SCAN relaxed in our DFT code, without spin–orbit coupling or phonons. The levels in G are iterated, while the orbitals and the screening stay r²SCAN's."], "by_quantity": ["band gap, least direct gap: evGW₀"], "in_general": "The quasiparticle levels are put back into the Green's function until they reproduce themselves, while the orbitals and the screening stay r²SCAN's. That suits s and p semiconductors, and fails where r²SCAN's bands are poor. Spin–orbit coupling and phonons are left out. On nine simple solids it missed measured gaps, with phonons' effect removed, by 0.1 eV on average and 0.4 at worst. Our DFT code calculates the first step and VASP the further cycles. Our own scripts extrapolate the first step in plane waves and k-points, add the cycles' change, and interpolate onto denser bands."}, "notes": ["evGW₀, by VASP on top of our DFT code's G₀W₀, on the structure that r²SCAN relaxed in our DFT code, without spin–orbit coupling or phonons. The levels in G are iterated, while the orbitals and the screening stay r²SCAN's.", "Spin–orbit coupling on Sn can narrow the gap by tenths of an eV or more where its p or d states form a band edge, above all a degenerate one."], "structure": {"cell": {"a": 4.76, "c": 3.201}, "sites": [["Sn", "2a", 0, 0, 0], ["O", "4f", 0.3059, 0.3059, 0]], "relaxed_in": "r²SCAN", "starting_structure": "a measured one from the Crystallography Open Database"}, "values": {"band_gap_by_evGW₀_in_eV": 3.53, "least_direct_gap_by_evGW₀_in_eV": 3.53}, "notes_on_the_results": {"notes": ["Band gap by evGW₀: 3.53 eV, direct, at Γ.", "Between the two edge states r²SCAN gives a gap of 1.77 eV, one step of GW from it gives 3.31 and evGW₀ gives 3.53.", "One step keeps only the share Z of the correction, 0.77 at the top and 0.84 at the bottom, and iterating the levels restores part of the rest.", "Convergence: the first step is our DFT code's, extrapolated in its k-mesh and basis, with a remainder that is fitted to higher cutoffs in small cells. What the cycles add to it is VASP's, on 45 k-points with the screening cut off at 100 eV. The numerical error is about ±0.09 eV, its largest part from the first step's extrapolations."], "on_the_method": {"caveats": ["The numerical error is about ±0.09 eV, its largest part from the first step's extrapolations."], "uncertainty_of_the_calculation": {"band gap": "0.09 eV"}}}, "run_times": {"this_calculation": ["Our DFT code, G₀W₀@r²SCAN quasiparticle energies with their ground state, 6 runs (6 atoms): from 32 s (8 k-points, 191 bands, 100 eV screening cutoff) to 24 min (8 k-points, 1,351 bands, 400 eV screening cutoff) on 4 vCPUs (Intel Xeon), summing to 41 min.", "Our DFT code, r²SCAN single point with band energies (6 atoms, 175 k-points, bands at 32 k-points): 2 s on 4 vCPUs (Intel Xeon)."]}}